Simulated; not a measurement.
{"formula": "Sr3O2(AsO4)", "space_group": "Cmc2_1", "property": "orbital make-up of the electronic states", "method": {"name": "r²SCAN, with Löwdin's projections of the states", "program": "our DFT code", "known_error": "In our tests on 61 crystals, our DFT code and VASP agreed within 0.05 eV on a centre and 1 point on a share nine times in ten, but another choice of orbitals often changes a share by 10 to 60% of itself, and typically moves a centre by 0.1 eV, or by 0.3 for an early metal's d and 0.7 for a metal's p."}, "notes": ["Our DFT code projects the states on free atoms' orbitals, made orthogonal by Löwdin's method, and our own script averages over energy, so counts and shares are approximate.", "A shell's centre is the mean energy of the middle 80% of its filled states, over all its element's atoms, and its marks are the means around their 10% and 90% points. Its count includes its share of the bonds, so a formally empty shell has one too.", "What a shell has below the lowest energy that is counted, as in the 2s bands of N, O and F, is left out, so its count can be short.", "Energies are from the valence-band top, and states are counted down to −12 eV, or −17 for As 4s. A shell may have gaps between its marks, so its centre is a mean and needn't be a level. Weight in a distant band can pull a mark far out, and the centre too.", "The shares of the highest filled and the lowest empty state are means over any states that are degenerate with them. Those within 0.3 eV can differ, since a flatter band nearby can outweigh that state.", "The rest of the states lies in shells that aren't named, such as most elements' outer s, or in no orbital, as between the atoms. Most metals' empty p shells aren't projected on, so their neighbours' counts and shares take in part of that weight.", "The empty d shell of Sr is projected on for the shares, and not for the counts.", "The d shell of Sr is wide enough to take in part of the neighbours' states, so its weight in the filled states can be too high.", "The remaining notes are on the crystal's structure and ground state.", "Where the moments lie on non-metals, the gap in r²SCAN can be far narrower than a hybrid functional's.", "r²SCAN can choose the wrong magnetic order, or give one to a crystal that really has none."], "caution": "The crystal's structure or ground state is in some doubt; see the notes after the results.", "values": {"filled_shells": {"As 4s": {"electrons_per_atom": 0.5, "centre_eV": -8.43, "lower_mark_eV": -8.7, "upper_mark_eV": -8.3}, "As 4p": {"electrons_per_atom": 1.2, "centre_eV": -4.95, "lower_mark_eV": -5.2, "upper_mark_eV": -4.2}, "O 2p": {"electrons_per_atom": 5.1, "centre_eV": -2.01, "lower_mark_eV": -5.0, "upper_mark_eV": -0.4}}, "shares_within_0.3_eV_of_the_valence_band_top_percent": {"O 2p": 90, "Sr 4d": 6, "the rest": 3}, "shares_within_0.3_eV_of_the_conduction_band_bottom_percent": {"O 2p": 90, "Sr 4d": 6, "the rest": 3}, "shares_of_the_highest_filled_state_percent": {"O 2p": 91, "Sr 4d": 6, "the rest": 3}, "shares_of_the_lowest_empty_state_percent": {"O 2p": 88, "Sr 4d": 6, "the rest": 5}}, "structure": {"cell": {"a": 9.915, "b": 12.426, "c": 5.418}, "sites": [["Sr", "4a", 0, 0.1035, 0], ["Sr", "8b", 0.1947, 0.3915, 0.0338], ["As", "4a", 0, 0.3057, 0.5755], ["O", "4a", 0, 0.2945, 0.2637], ["O", "4a", 0, 0.4353, 0.6765], ["O", "8b", 0.1375, 0.2453, 0.7011], ["O", "8b", 0.1619, 0.009, 0.2688]], "relaxed_in": "r²SCAN", "starting_structure": "a calculated one from the Alexandria database"}, "ground_state": {"method": "r²SCAN", "program": "our DFT code", "energy_above_hull_meV_per_atom": 83, "magnetic_order": "antiferromagnetic"}, "notes_on_the_results": {"notes": ["The remaining notes are on the crystal's structure and ground state.", "In its magnetic order, a distortion strains the crystal by up to 0.4% and shifts atoms by up to 0.08 Å, which is averaged out in the structure that is given."]}, "run_times": {"this_property": ["Our DFT code, r²SCAN single point with density of states, 2 runs (40 atoms, 36 k-points, 7×7×7 k-mesh for the density of states, spin-polarised): 6.0 to 9.4 min each on 16 vCPUs (AMD EPYC).", "Of these, the runs added for the analysis of the shells (methods run: r²SCAN) used 2.5 vCPU-hours.", "Of these, the runs added for the analysis of the band edges (methods run: r²SCAN) used 96 vCPU-minutes.", "A calculation may also rest on runs that weren't added for it."]}}